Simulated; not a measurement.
{"formula": "Cs3La2DySe6", "space_group": "C2/m", "property": "orbital make-up of the electronic states", "method": {"name": "r²SCAN+rVV10, with Löwdin's projections of the states", "program": "our DFT code", "known_error": "In our tests on 61 crystals, our DFT code and VASP agreed within 0.05 eV on a centre and 1 point on a share nine times in ten, but another choice of orbitals often changes a share by 10 to 60% of itself, and typically moves a centre by 0.1 eV, or by 0.3 for an early metal's d and 0.7 for a metal's p."}, "notes": ["Our DFT code projects the states on free atoms' orbitals, made orthogonal by Löwdin's method, and our own script averages over energy, so counts and shares are approximate.", "A shell's centre is the mean energy of the middle 80% of its filled states, over all its element's atoms, and its marks are the means around their 10% and 90% points. Its count includes its share of the bonds, so a formally empty shell has one too.", "Energies are from the valence-band top, and states are counted down to −12 eV, or −17 for Cs 5p, La 5d, Dy 5d and Se 4p. A shell may have gaps between its marks, so its centre is a mean and needn't be a level. Weight in a distant band can pull a mark far out, and the centre too.", "The shares of the highest filled and the lowest empty state are means over any states that are degenerate with them. Those within 0.3 eV can differ, since a flatter band nearby can outweigh that state.", "The rest of the states lies in shells that aren't named, such as most elements' outer s, or in no orbital, as between the atoms. Most metals' empty p shells aren't projected on, so their neighbours' counts and shares take in part of that weight.", "The empty d shell of Cs isn't projected on, so the other atoms' shares take in part of that weight.", "The d shells of La and Dy are wide enough to take in part of the neighbours' states, so their weight in the filled states can be too high.", "The f shell of La is empty in the free atom, so its count is mixed in from other states, and its weight in the filled states depends much on the projection.", "These states are calculated without spin–orbit coupling, which would split Cs 5p and Se 4p.", "The remaining notes are on the crystal's structure and ground state.", "Dy is calculated as trivalent, with its 4f electrons held in the core, so their moment and levels are left out. Its PAW file is pslibrary's, regenerated with an added f projector that was set by agreement with VASP.", "The gap in r²SCAN+rVV10 is usually too narrow, but the 4f levels that are left out, above all Pr's and Tb's, can really lie inside a wide gap, and make the real one narrower still."], "structure": {"cell": {"a": 7.57, "b": 13.111, "c": 8.693, "beta": 106.88}, "sites": [["Cs", "2a", 0, 0, 0], ["Cs", "4g", 0, 0.3307, 0], ["La", "4h", 0, 0.1664, 0.5], ["Dy", "2d", 0, 0.5, 0.5], ["Se", "4i", 0.2432, 0, 0.6917], ["Se", "8j", 0.2239, 0.3396, 0.6904]], "relaxed_in": "r²SCAN+rVV10", "starting_structure": "a calculated one from the Alexandria database"}, "values": {"filled_shells": {"Cs 5p": {"electrons_per_atom": 6.0, "centre_eV": -7.98, "lower_mark_eV": -8.4, "upper_mark_eV": -7.8}, "La 5d": {"electrons_per_atom": 1.7, "centre_eV": null, "lower_mark_eV": null, "upper_mark_eV": -0.8}, "La 4f": {"electrons_per_atom": 0.2, "centre_eV": -0.64, "lower_mark_eV": -3.3, "upper_mark_eV": -0.2}, "Dy 5d": {"electrons_per_atom": 1.8, "centre_eV": null, "lower_mark_eV": null, "upper_mark_eV": -0.9}, "Se 4p": {"electrons_per_atom": 4.9, "centre_eV": -1.14, "lower_mark_eV": -2.1, "upper_mark_eV": -0.3}}, "shares_within_0.3_eV_of_the_valence_band_top_percent": {"Se 4p": 90, "La 4f": 4, "La 5d": 2, "the rest": 4}, "shares_within_0.3_eV_of_the_conduction_band_bottom_percent": {"La 5d": 47, "Dy 5d": 17, "Se 4p": 6, "La 4f": 2, "the rest": 28}, "shares_of_the_highest_filled_state_percent": {"Se 4p": 93, "La 4f": 6, "the rest": 2}, "shares_of_the_lowest_empty_state_percent": {"La 5d": 48, "Dy 5d": 18, "Se 4p": 5, "the rest": 30}}, "ground_state": {"method": "r²SCAN+rVV10", "program": "our DFT code", "energy_above_hull_meV_per_atom": 7, "magnetic_order_without_4f_moments": "none"}, "notes_on_the_results": {"notes": ["Part of La 5d lies far down, among the s bands, which pull its lower mark down to −10.5 eV, and can pull its centre too, which comes out at −2.29 eV, so neither is given as a value.", "Part of Dy 5d lies far down, among the s bands, which pull its lower mark down to −10.6 eV, and can pull its centre too, which comes out at −2.28 eV, so neither is given as a value.", "The highest energy at which Cs 5p holds most of the states is −7.70 eV, and the next band begins 5.05 eV above that."]}, "run_times": {"this_property": ["Our DFT code, r²SCAN+rVV10 single point with density of states (12 atoms, 48 k-points, 567-point k-mesh for the density of states): 95 s on 16 vCPUs (Intel Xeon)."]}}